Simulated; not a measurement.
{"formula": "RhSbAs", "space_group": "P2_1/c", "property": "point defect", "of": {"defect": "Ge on As's site"}, "method": {"name": "HSE06 supercell at one k-point, with the atoms held where r²SCAN left them after a search in PBEsol, and corrected for its size", "program": "VASP 6.6.1, with our DFT code for the band gap and the permittivities, and pydefect 0.10.1 for the correction"}, "notes": ["Charges from +1 to −1 were calculated, in a supercell of 72 atoms whose images lie 11.7 Å apart. There, at one mean-value k-point, away from Γ, VASP relaxed eight defect structures with PBEsol, and then, with r²SCAN, the best at each charge that the defect held. A relaxation stops, often at its first step in the second functional, once it is predicted to gain under 4 meV more in the first or 8 meV in the second, and that gain is counted. One that runs out of steps may have up to 50 meV left. The size correction (after Kumagai and Oba) uses a static permittivity of 29 to 31 by axis, from our DFT code's perturbation theory with r²SCAN. That functional gives this crystal a direct gap of only 0.50 eV, so the permittivity is a rough one, from a coarse k-mesh that avoids the points of high symmetry.", "This method can miss carriers that trap themselves on low-spin Co in its oxides, so it may miss one on Rh here, and a shallow level may in truth be deep.", "Only the nearest neighbours are listed, so longer bonds may be left out.", "A shallow level's depth isn't the hybrid's own, since the model takes its mass and permittivity from the study in r²SCAN."], "caution": "Some of these results are doubtful; see the notes after them.", "values": {"host_band_gap_eV": 0.59, "stable_charges": [0, -1], "transition_levels": [{"charges": "0/-1", "above_valence_band_eV": 0.0, "below_conduction_band_eV": 0.59, "kind": "shallow acceptor"}]}, "structure": {"cell": {"a": 6.384, "b": 6.352, "c": 6.433, "beta": 114.83}, "sites": [["Rh", "4e", 0.2152, 0.008, 0.2062], ["Sb", "4e", 0.3445, 0.6285, 0.134], ["As", "4e", 0.1524, 0.1368, 0.8252]], "relaxed_in": "r²SCAN", "starting_structure": "a calculated one from the Materials Project"}, "ground_state": {"method": "r²SCAN", "program": "our DFT code", "energy_above_hull_meV_per_atom": 0, "magnetic_order": "none"}, "notes_on_the_results": {"notes": ["VASP then ran HSE06 on two of the defect's structures and on the perfect cell, with the atoms held. Those are the states that were stable in r²SCAN or might become so, and the hybrid hasn't tested any other charge. The valence-band top is the perfect cell's highest level, moved by r²SCAN's step from its k-point to the true top, and the gap of 0.6 eV is HSE06's by our DFT code. These values leave out spin–orbit coupling, which narrows the ground state's gap by 0.03 eV.", "As the Fermi level rises through the gap, the defect's charge goes from 0 to −1. (0/−1) is shallow: no deeper state of its hole was found, and a hydrogen-like model with a calculated band mass of 0.43 free-electron masses binds it by under 0.01 eV. No positive state was found to be stable in the gap.", "Counting from the valence-band top, the study from r²SCAN's energies, in the same gap, has (0/−1) shallow, under 0.01 eV from the valence-band top by a hydrogen-like model.", "At a charge of −1, it has 3 Rh at 2.48 Å and 1 Sb at 2.68 Å, where As had 3 Rh at 2.46 Å and 1 Sb at 2.67 Å.", "In HSE06 some of the charge is in a band at a charge of 0, so that state is left out.", "These further numbers aren't settled. A state at a charge of 0 isn't counted, since some of the charge is in a band. If it is counted, then by HSE06's own states, at 0 and −1, (0/−1) lies 0.12 eV above the valence-band top. The energy of so spread a hole depends on the cell. At its one k-point, the perfect crystal's highest filled level lies 0.14 eV below the valence-band top, and the hole gains up to 0.09 eV by exchange with itself.", "The remaining notes are on the crystal's structure and ground state.", "In r²SCAN, a gap as narrow as this crystal's is often half the real one, or less."], "on_the_method": {"known_error": "Only two deep acceptors' levels were checked, which were 0.06 and 0.13 eV deeper than measured."}}, "run_times": {"this_property": ["Our DFT code, r²SCAN single point (12 atoms, 40 k-points): 6 s on 4 vCPUs (AMD EPYC 9R45).", "Our DFT code, HSE06 single point with band energies (12 atoms, 72 k-points, bands at 8 k-points): 3.7 min on 16 vCPUs (AMD EPYC).", "Our DFT code, r²SCAN single point with band energies (12 atoms, 90 k-points, bands at 4 k-points): 15 s on 4 vCPUs (AMD EPYC).", "Our DFT code, r²SCAN DFPT permittivity and Born charges with their ground state (12 atoms, 36 k-points): 2.7 min on 16 vCPUs (AMD EPYC).", "Our DFT code, r²SCAN DFPT Γ-point phonons with their ground state (12 atoms, 36 k-points): 12 min on 16 vCPUs (AMD EPYC).", "pydefect, finite-size charge corrections, 8 runs: 2 to 3 s each on 4 vCPUs, summing to 20 s.", "Its runs, timed or not, include those on the perfect crystal, and the semilocal search for the defect's structures."]}}